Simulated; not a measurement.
{"formula": "Y2O2(O2)", "space_group": "C2/m", "property": "lattice thermal conductivity", "of": {"temperature_K": 600}, "method": {"name": "the phonons' Boltzmann equation with three-phonon, four-phonon and isotope scattering, and wave-like tunnelling between branches, on forces from r²SCAN", "program": "The DFT code, phono3py 4.13 and FourPhonon 1.3, with our own scripts for the force constants", "known_error": "In our test of r²SCAN near 300 K on 44 crystals that are bonded in three dimensions, it lay typically 13% above single crystals' measured values and 50% above polycrystals', and one in ten was off by a factor of 2."}, "notes": ["The conductivity is a mean over directions, for the perfect lattice as it is at 0 K, whether or not that survives to this temperature.", "The force constants were fitted to the forces in 244 randomly displaced supercells, with Born charges found by perturbation theory with r²SCAN.", "The strongest bonds set the cubic forces' share, which says little of a loosely held atom.", "The carriers' medians are weighted by the heat that each mode carries, and that of the free path needn't be the product of the other two. These medians follow whichever modes still carry the heat, so more scattering can raise them.", "Branches are counted from the lowest at each wavevector.", "The phonons' mesh has 1,890 wavevectors, and a listed mode's share of the heat is that of all its equivalent wavevectors together. The modes nearest Γ also stand for the longer waves that the mesh misses, so their shares, and those of the lowest frequencies, depend on the mesh.", "Tunnelling between branches is in the conductivity, and is left out of the shares of the heat and of the medians. Tunnelling isn't calculated again for any figure in grains, with one isotope or without four-phonon scattering.", "The grains' walls are taken to scatter every phonon.", "Wavevectors q are in the reciprocal axes of the conventional cell.", "The remaining notes are on the crystal's structure and ground state.", "The gap in r²SCAN is typically 20 to 30% too narrow, by our tests."], "values": {"conductivity_W_per_m_K": 8.0, "conductivity_by_axis_W_per_m_K": {"a": 8.2, "b": 8.4, "c": 7.3}, "principal_conductivities_W_per_m_K": [7.1, 8.4, 8.5], "isotopically_pure_conductivity_W_per_m_K": 8.0, "conductivity_in_100_nm_grains_W_per_m_K": 6.1, "lattice_thermal_diffusivity_mm2_per_s": 2.7, "isochoric_heat_capacity_MJ_per_m3_K": 3.01, "heat_carriers": {"median_free_path_nm": 17, "median_speed_km_per_s": 3.7, "median_lifetime_ps": 4.2, "percent_of_heat_capacity_that_carries_half_the_heat": 1.7}, "frequency_below_which_heat_is_carried_cm-1": {"50%": 91, "90%": 214}, "percent_of_heat_by_frequency_cm-1": {"0 to 50": 23, "50 to 100": 32, "100 to 150": 21, "150 to 200": 13, "200 to 250": 5, "250 to 300": 2, "300 to 350": 2, "over 350": 4}, "percent_of_heat_by_branch": {"1": 25, "2": 28, "3": 25, "4": 7, "5": 6, "6": 2, "7 to 18": 7}, "modes_that_carry_the_most_heat": [{"branch": 2, "at": "q = (0, 1/15, 0)", "equivalent_wavevectors": 2, "frequency_cm-1": 26, "speed_km_per_s": 4.2, "lifetime_ps": 110, "percent_of_heat": 2.6}, {"branch": 3, "at": "q = (0, 1/15, 0)", "equivalent_wavevectors": 2, "frequency_cm-1": 40, "speed_km_per_s": 6.7, "lifetime_ps": 40, "percent_of_heat": 2.2}, {"branch": 3, "at": "q = (0, 1/15, 1/9)", "equivalent_wavevectors": 4, "frequency_cm-1": 59, "speed_km_per_s": 6.9, "lifetime_ps": 19, "percent_of_heat": 2.0}, {"branch": 3, "at": "q = (0, 0, 1/9)", "equivalent_wavevectors": 2, "frequency_cm-1": 39, "speed_km_per_s": 6.5, "lifetime_ps": 32, "percent_of_heat": 1.7}, {"branch": 3, "at": "q = (1/7, 1/15, 0)", "equivalent_wavevectors": 4, "frequency_cm-1": 64, "speed_km_per_s": 6.8, "lifetime_ps": 13, "percent_of_heat": 1.5}, {"branch": 3, "at": "q = (1/7, 0, 0)", "equivalent_wavevectors": 2, "frequency_cm-1": 44, "speed_km_per_s": 7.1, "lifetime_ps": 16, "percent_of_heat": 1.3}, {"branch": 2, "at": "q = (0, 0, 1/9)", "equivalent_wavevectors": 2, "frequency_cm-1": 25, "speed_km_per_s": 5.3, "lifetime_ps": 37, "percent_of_heat": 1.3}, {"branch": 2, "at": "q = (1/7, 0, 0)", "equivalent_wavevectors": 2, "frequency_cm-1": 29, "speed_km_per_s": 5.2, "lifetime_ps": 28, "percent_of_heat": 1.2}], "heat_capacity_weighted_anharmonic_linewidth_percent_of_frequency": 3.0, "cubic_forces_at_classical_thermal_displacements_percent_of_harmonic": 25, "four_phonon_percent_of_heat_carrying_phonons_scattering": 7, "tunnelling_percent_of_conductivity": 4}, "structure": {"cell": {"a": 6.697, "b": 3.751, "c": 6.188, "beta": 96.79}, "sites": [["Y", "4i", 0.1875, 0, 0.2294], ["O", "4i", 0.1477, 0, 0.8546], ["O", "4i", 0.4104, 0, 0.559]], "relaxed_in": "r²SCAN", "starting_structure": "a calculated one from the Open Quantum Materials Database"}, "ground_state": {"method": "r²SCAN", "program": "dft", "energy_above_hull_meV_per_atom": 1, "magnetic_order": "none"}, "notes_on_the_results": {"notes": ["The direction of the lowest principal value lies 20° from c.", "The conductivity would be 8% higher without four-phonon scattering, and 1% lower in the relaxation-time approximation.", "Our own correction for the longest sound waves, which phono3py's mesh samples poorly, gives 9% of the conductivity.", "A separate calculation of its harmonic spectrum, by frozen waves, found no imaginary mode at its own wavevectors."]}, "run_times": {"this_property": ["Drawing of randomly displaced supercells: 2 s on 4 vCPUs (AMD EPYC).", "r²SCAN single point, 248 runs: from 4 s (18 atoms, 2×2×2 k-mesh) to 21 s (30 atoms, 16 k-points) on 4 vCPUs, summing to 35 min.", "r²SCAN DFPT permittivity and Born charges with their ground state (6 atoms, 120 k-points, further k-points of its own for the field's response): 19 s on 4 vCPUs (AMD EPYC 7R43).", "phono3py and FourPhonon, phonon Boltzmann transport with three-phonon scattering and randomly sampled four-phonon processes, after a fit of force constants to given forces (6 atoms, 1,890 three-phonon q-points): 6.4 min on 16 vCPUs (AMD EPYC).", "Together these used 4.1 vCPU-hours."]}}